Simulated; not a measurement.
{"formula": "Bi3ReO8", "space_group": "I2_13", "property": "Bader charges", "method": {"name": "r²SCAN, with Bader's analysis of the density", "program": "our DFT code", "known_error": "In our tests on over 100 crystals, our DFT code's and VASP's mean charges of an element differed by 0.01 e in the median, and by about 0.3 e at most, in perchlorates, where our DFT code's match a calculation with all the electrons."}, "notes": ["Sites are numbered by element in the order of the structure's list, and are given only where an element's atoms differ by 0.05 e or more.", "A Bader charge is not an oxidation state: in a salt it's usually smaller, and in an alloy it also counts how the atoms share the space.", "Our own script averages the atoms' charges, and gives any maximum of the density on a bond between two like atoms of a non-metal or metalloid to those atoms.", "The values leave out spin–orbit coupling."], "structure": {"cell": {"a": 11.581}, "sites": [["Bi", "24c", 0.0994, 0.1341, 0.6143], ["Re", "8a", 0.1301, 0.1301, 0.1301], ["O", "8a", 0.2169, 0.2169, 0.2169], ["O", "8a", 0.4703, 0.4703, 0.4703], ["O", "12b", 0.4782, 0, 0.25], ["O", "12b", 0.7181, 0, 0.25], ["O", "24c", 0.0073, 0.3792, 0.1877]], "relaxed_in": "r²SCAN", "starting_structure": "a calculated one from the Materials Project"}, "values": {"mean_charges_e": {"Bi": 1.97, "Re": 2.93, "O": -1.1}, "charges_of_unlike_sites_e": {"O1": -0.99, "O2": -1.23, "O3": -1.25, "O4": -1.24, "O5": -0.96}, "mean_basin_volumes_Å3": {"Bi": 19.9, "Re": 11.0, "O": 15.4}}, "ground_state": {"method": "r²SCAN", "program": "our DFT code", "energy_above_hull_meV_per_atom": 0, "magnetic_order": "none"}, "notes_on_the_results": {"notes": ["The remaining notes are on the crystal's structure and ground state.", "Without spin–orbit coupling, a wide gap in r²SCAN of an oxide of Bi is typically within about 10% of the measured edge of absorption."]}, "run_times": {"this_property": ["Our DFT code, r²SCAN single point with Bader charges (48 atoms, 4×4×4 k-mesh): 32 s on 16 vCPUs (AMD EPYC)."]}}